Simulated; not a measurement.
{"formula": "TiPtGa", "space_group": "P6_3/mmc", "property": "Raman spectrum", "method": {"name": "harmonic modes at Γ, from force constants by displacements in r²SCAN", "program": "The DFT code, with our own scripts for the modes and their symmetries", "known_error": "In our tests on 8 metals, half of 23 measured Raman lines were met within 2.1%, but three were 13 to 15% off."}, "notes": ["The lines' areas aren't calculated.", "The magnetic order has less symmetry than the atoms, and the modes are averaged over its domains, so any splitting that it causes is left out.", "Scattering by magnons is left out.", "The k-points can move a metal's low modes far: in our tests a denser mesh raised one by half in one metal, and made a large imaginary one real in another.", "The values leave out spin–orbit coupling.", "The remaining notes are on the crystal's structure and ground state.", "A real form can lie above another if it is made at high pressure or temperature. DFT can also misrank two forms, as r²SCAN puts rutile above anatase, and hcp Co above bcc."], "caution": "Some of these results are doubtful; see the notes after them.", "values": {"lines_allowed_by_symmetry": 2, "strongest_line_cm-1": null, "strongest_line_percent_of_area": null, "strongest_line_efficiency_1e-9_per_cm_per_sr": null, "total_efficiency_1e-9_per_cm_per_sr": null, "lines": [{"frequency_cm-1": 87, "symmetry": "E2g", "kinetic_energy_and_motion": "Pt 81%, Ga 19%"}, {"frequency_cm-1": 233, "symmetry": "E2g", "kinetic_energy_and_motion": "Ga 81%, Pt 19%"}], "optical_modes_by_where_symmetry_allows_them": {"Raman": "2E2g", "infrared": "2A2u + 2E1u", "neither Raman nor infrared": "2B1g + B2u + E2u"}}, "structure": {"cell": {"a": 4.365, "c": 5.558}, "sites": [["Ti", "2a", 0, 0, 0], ["Pt", "2c", "1/3", "2/3", 0.25], ["Ga", "2d", "1/3", "2/3", 0.75]], "relaxed_in": "r²SCAN", "starting_structure": "a calculated one from the Materials Project"}, "ground_state": {"method": "r²SCAN", "program": "dft", "energy_above_hull_meV_per_atom": 17, "magnetic_order": "antiferromagnetic"}, "notes_on_the_results": {"notes": ["In r²SCAN the crystal has no gap, so any laser would be in resonance.", "A separate calculation of its harmonic spectrum, by frozen waves, found no imaginary mode at its own wavevectors.", "The remaining notes are on the crystal's structure and ground state.", "The crystal lies 17 meV per atom above another structure of this formula, one built by analogy with a form of HfPtGa, in space group P-62c.", "DFT often gives a metal weak moments that the real one lacks, so this one's may not be real.", "In its magnetic order, a distortion shifts atoms by up to 0.02 Å, which is averaged out in the structure that is given."]}, "run_times": {"this_property": ["r²SCAN finite-difference Γ-point phonons with their ground state (12 atoms, 605 k-points, spin-polarised): 16 min on 16 vCPUs (AMD EPYC)."]}}